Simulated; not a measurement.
{"formula": "MgBe2S3", "space_group": "Cc", "property": "point defect", "of": {"defect": "Ho on Mg's site"}, "method": {"name": "HSE06 supercell at one k-point, with the atoms held where r²SCAN left them after a search in PBEsol, and corrected for its size, with the 4f electrons of Ho held in the core, as many as Ho³⁺ has", "program": "VASP 6.6.1, with our DFT code for the band gap and the permittivities, and pydefect 0.10.1 for the correction", "known_error": "This sort of defect wasn't checked systematically, but donors' levels deeper than 0.1 eV were 0.3 eV from measured ones on average, and anion vacancies' 0.5 eV; any level at which the 4f shell of Ho gains or loses an electron is missing, and so is any charge that needs one."}, "notes": ["Charges from +1 to −3 were calculated, in a supercell of 48 atoms whose images lie 9.5 Å apart. There, at one mean-value k-point, away from Γ, VASP relaxed 23 defect structures with PBEsol, and then, with r²SCAN, the best at each charge that the defect held. A relaxation stops, often at its first step in the second functional, once it is predicted to gain under 4 meV more in the first or 8 meV in the second, and that gain is counted. One that runs out of steps may have up to 50 meV left. The size correction (after Kumagai and Oba) uses a static permittivity of 7.2 to 7.5 by axis.", "The 4f electrons of Ho are held in the core, so any band edge, level or trapping that they would bring is left out.", "Only the nearest neighbours are listed, so longer bonds may be left out.", "The remaining notes are on the crystal's structure and ground state.", "The gap in r²SCAN is typically 20 to 30% too narrow, by our tests."], "caution": "Some of these results are doubtful; see the notes after them.", "values": {"host_band_gap_eV": 4.12, "stable_charges": [1, 0, -1], "further_charges_may_be_stable": true, "transition_levels": [{"charges": "+1/0", "above_valence_band_eV": 3.64, "below_conduction_band_eV": 0.47}, {"charges": "0/-1", "above_valence_band_eV": 4.02, "below_conduction_band_eV": 0.09}]}, "structure": {"cell": {"a": 6.264, "b": 10.977, "c": 6.203, "beta": 108.31}, "sites": [["Mg", "4a", 0, 0.0883, 0], ["Be", "4a", 0.0028, 0.4168, 0.994], ["Be", "4a", 0.4956, 0.243, 0.9931], ["S", "4a", 0.3538, 0.3978, 0.0944], ["S", "4a", 0.3583, 0.2302, 0.627], ["S", "4a", 0.4072, 0.0803, 0.1303]], "relaxed_in": "r²SCAN", "starting_structure": "a calculated one from the Alexandria database"}, "ground_state": {"method": "r²SCAN", "program": "our DFT code", "energy_above_hull_meV_per_atom": 66, "magnetic_order": "none"}, "notes_on_the_results": {"notes": ["VASP then ran HSE06 on four of the defect's structures and on the perfect cell, with the atoms held. Those are the states that were stable in r²SCAN or might become so, and the hybrid hasn't tested any other charge. The valence-band top is the perfect cell's highest level, moved by r²SCAN's step from its k-point to the true top, and the gap of 4.1 eV is HSE06's by our DFT code.", "As the Fermi level rises through the gap, the defect's charge goes from +1 to 0, then −1. (+1/0) lies 3.64 eV above the valence-band top and 0.47 eV below the conduction-band bottom. (0/−1) lies 4.02 eV above the valence-band top and 0.09 eV below the conduction-band bottom.", "Counting from the valence-band top, the study from r²SCAN's energies, in the same gap, has (+1/0) at 3.40 eV. That study's energy at a charge of 0 isn't plain r²SCAN's, whose self-interaction tends to spread a carrier. The trapped electron's energy is taken from its orbital, as calculated in the same structure without that carrier.", "At a charge of +1, it has 4 S at 2.56 to 2.59 Å, where Mg had 4 S at 2.40 to 2.43 Å. At a charge of 0, with one unpaired electron and 70% of the atoms' spin on one Ho, it has 4 S at 2.56 to 2.66 Å, where Mg had 4 S at 2.40 to 2.43 Å. At a charge of −1, it has 4 S at 2.55 to 2.66 Å and 1 Be at 2.77 Å, where Mg had 4 S at 2.40 to 2.43 Å, and one Be atom has moved 0.9 Å towards the defect's site.", "With self-interaction taken out, the study in r²SCAN traps an electron 0.72 eV from the conduction-band bottom, at a charge of 0. Methods can differ by half an eV or more on such a carrier, even on one structure.", "No starting structure put a second electron into the first one's distortion, so a state with two may lie lower than any here, which would deepen its level or add one.", "The level (0/−1) lies so near the conduction-band bottom that the charge −1 may not be stable. HSE06 often makes so wide a gap too narrow, by a few tenths of an eV or, in the widest, by over 2 eV, so levels may lie further from one edge or both than is given, and one just inside the true gap may be missed."]}, "run_times": {"this_property": ["Our DFT code, r²SCAN single point (12 atoms, 60 k-points): 6 s on 4 vCPUs (AMD EPYC).", "Our DFT code, HSE06 single point with band energies (12 atoms, 3×3×3 k-mesh, bands at 2 k-points): 29 s on 16 vCPUs (AMD EPYC).", "Our DFT code, r²SCAN single point with band energies (12 atoms, 108 k-points, bands at 4 k-points): 7 s on 16 vCPUs (Intel Xeon).", "Our DFT code, r²SCAN DFPT Γ-point phonons, permittivity and Born charges with their ground state (12 atoms, 60 k-points, further k-points of its own for the field's response): 31 s on 16 vCPUs (Intel Xeon).", "pydefect, finite-size charge corrections, 36 runs: 2 to 3 s each on 4 vCPUs, summing to 74 s.", "Its runs, timed or not, include those on the perfect crystal, and the semilocal search for the defect's structures."]}}